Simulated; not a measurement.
{"material": "Cd(0001) on AlF₃(01−12) (rhombohedral trifluoride structure)", "family": "metal films on oxides and halides", "design": {"metal": "Cd(0001)", "substrate": "AlF3(01-12)"}, "interface": "Cd(0001) on AlF₃(01−12) (rhombohedral trifluoride structure)", "metal_structure": "hcp", "model": "A clean film on a clean face, at 0 K. It is strained to a common cell with at least six of its atoms to a layer, and never to a smaller one or a multiple of that, even where the two lattices match, so it usually meets the face at many different sites. The work of adhesion is the work to part them, or twice the metal's surface energy if that is less. The contact angle follows from it by the Young–Dupré equation.", "method": "r²SCAN+rVV10 with PAW at 450 eV, in the DFT code. The learned potential PET-MAD searched for the face's reconstruction and the film's placing, and DFT relaxed the lowest that it found, with the ceramic's lower half held and the film's outer layers rigid. There is no dipole correction. Each material's crystal and surface energy, and an insulator's band edges, were calculated once beforehand, and aren't among this design's timed runs.", "check_against_measurements": {"summary": "The work of adhesion was compared with published wetting, mostly read at second hand (Harding 1970, Ogino 1973, Li 1992, Gladkikh 2015, and others). Nearly all is of liquid drops, whose works were divided by 0.78, the median ratio of the liquids' measured tensions to the calculated surface energies. On 46 pairs, changes were 0.73 J/m² off, against 0.84 for predicting none, but changes of substrate alone were no better than predicting none, and Fe, Co and Ni on silica came out about 1 J/m² too low. So the least change is supported only for a change of metal. A single contact angle, fitted to all pairs, does better, at 0.60. Pairs that reacted in the laboratory were left out, though some are allowed here, such as Ti on MgO. The angle was not scored, and the height and the barrier are unchecked. Three pairs that were found later, on Y₂O₃ and BaTiO₃, were missed by 0.4 to 0.6 J/m², and leave those figures nearly as they are. Only 16 of the listed crystals were compared, so the rest are unchecked, as are films of Sb, Bi and compounds.", "properties": {"work of adhesion": {"bar": "missed, with an error in a change of 0.73 J/m² where at most 0.45 was allowed, and 73% of signs right where 80% were needed", "least_change_taken_as_resolved": "0.8 J/m²"}}, "failed": {"a work of adhesion's change between two substrates": "an error in a change of 0.68 J/m², against a bar of 0.45 and 0.60 for predicting no change"}}, "known_limit": "The work to part is the strained film's, while the metal's surface energy is the unstrained one. The contact angle, the cap on the work of adhesion and any interface energy therefore mix the two, and may be biased where the strain changes the film's area by over 5%, as it does in this cell. The size of that bias wasn't calculated.", "warnings": ["This face is polar, so half of its outermost plane was moved to the slab's other side. A real one may be compensated otherwise."], "work_of_adhesion_J_per_m2": 0.27, "work_to_part_J_per_m2": 0.27, "work_to_part_before_sides_relax_J_per_m2": 0.29, "work_to_part_by_PET_MAD_J_per_m2": 0.35, "given_back_as_sides_relax_J_per_m2": {"film": 0.01, "ceramic": 0.01}, "contact_angle_degrees": 114, "metal_surface_energy_J_per_m2": 0.46, "ceramic_surface_energy_mean_of_both_faces_J_per_m2": 1.2, "first_layer_above_highest_ceramic_atom_angstrom": 2.65, "first_layer_to_nearest_ceramic_atom": {"Cd–F": {"least_angstrom": 2.61, "mean_angstrom": 3.4, "film_atoms": 10, "film_atoms_near_the_least": 3, "near_means_within_angstrom": 0.35}, "Cd–Al": {"least_angstrom": 4.22, "mean_angstrom": 4.58, "film_atoms": 10, "film_atoms_near_the_least": 6, "near_means_within_angstrom": 0.35}}, "in_the_top_angstrom_of_a_cell_of_the_bare_face": "1 F", "area_angstrom2": 72.1, "film_principal_strains": [-0.0272, -0.0296], "angle_as_laid_between_film_shortest_in_plane_bond_and_face_shortest_repeat_degrees": 0.0, "k_mesh": [5, 2, 1], "electron_barrier_with_HSE06_edges_eV": 1.22, "ceramic_HSE06_gap_on_its_mesh_eV": 10.71, "barrier_range_over_the_middle_atoms_eV": 1.2, "barrier_definition": "The bulk's HSE06 conduction edge, lined up on the electrostatic potential at the slab's middle atoms, less the slab's r²SCAN+rVV10 Fermi level. The range is the span of those atoms' line-ups. That span is between single sites of a thin, relaxed slab, and isn't the mean's error. In 173 test designs the innermost atoms alone moved the mean by at most about 0.25 eV.", "bulk_HSE06_and_r2SCAN_edges_seconds_on_16_CPUs": 45, "crystals": ["AlF₃ is indexed in R-3c, with a = 4.802 Å, c = 12.491 Å, as DFT relaxed it. It started from the Crystallography Open Database's entry 1000467, which PET-MAD relaxed first."], "structure_relaxed_by_PET_MAD": {"cell_angstrom": [[0.0, 5.002, 0.0], [-14.405, 0.0, 0.0], [0.0, 0.0, 33.163]], "elements": ["F", "F", "F", "F", "F", "F", "F", "F", "F", "Al", "Al", "Al", "Al", "Al", "Al", "F", "F", "F", "F", "F", "F", "F", "F", "F", "F", "F", "F", "F", "F", "F", "F", "F", "F", "Al", "Al", "Al", "Al", "Al", "Al", "F", "F", "F", "F", "F", "F", "F", "F", "F", "F", "F", "F", "F", "F", "F", "F", "F", "F", "Al", "Al", "Al", "Al", "Al", "Al", "F", "F", "F", "F", "F", "F", "F", "F", "F", "Cd", "Cd", "Cd", "Cd", "Cd", "Cd", "Cd", "Cd", "Cd", "Cd", "Cd", "Cd", "Cd", "Cd", "Cd", "Cd", "Cd", "Cd", "Cd", "Cd", "Cd", "Cd", "Cd", "Cd", "Cd", "Cd", "Cd", "Cd", "Cd", "Cd", "Cd", "Cd", "Cd", "Cd", "Cd", "Cd", "Cd", "Cd", "Cd", "Cd"], "positions_angstrom": [[-6.719, 2.199, 5.5], [-1.917, 2.199, 5.5], [-11.52, 2.199, 5.5], [-8.314, 0.629, 6.813], [-3.512, 0.629, 6.813], [-13.115, 0.629, 6.813], [-8.71, 3.173, 6.856], [-3.908, 3.173, 6.856], [-13.511, 3.173, 6.856], [-9.601, 4.584, 7.382], [-4.8, 4.584, 7.382], [-14.403, 4.584, 7.382], [-7.235, 2.1, 7.082], [-2.433, 2.1, 7.082], [-12.036, 2.1, 7.082], [-6.246, 3.596, 7.564], [-1.445, 3.596, 7.564], [-11.048, 3.596, 7.564], [-5.834, 0.99, 7.54], [-1.032, 0.99, 7.54], [-10.636, 0.99, 7.54], [-7.662, 2.004, 8.924], [-2.861, 2.004, 8.924], [-12.464, 2.004, 8.924], [-9.056, 4.514, 9.027], [-4.255, 4.514, 9.027], [-13.858, 4.514, 9.027], [-5.759, 2.928, 10.357], [-0.957, 2.928, 10.357], [-10.56, 2.928, 10.357], [-6.245, 0.427, 10.357], [-1.443, 0.427, 10.357], [-11.046, 0.427, 10.357], [-7.202, 1.911, 10.707], [-2.401, 1.911, 10.707], [-12.004, 1.911, 10.707], [-9.603, 4.412, 10.707], [-4.802, 4.412, 10.707], [0.0, 4.412, 10.707], [-8.168, 3.372, 11.124], [-3.368, 3.372, 11.124], [-12.97, 3.373, 11.124], [-8.629, 0.883, 11.123], [-3.828, 0.883, 11.124], [-13.43, 0.883, 11.124], [-5.281, 4.315, 12.536], [-0.486, 4.316, 12.535], [-10.078, 4.318, 12.539], [-6.625, 1.804, 12.415], [-1.812, 1.808, 12.41], [-11.409, 1.808, 12.406], [-8.223, 0.315, 13.966], [-3.413, 0.315, 13.934], [-13.017, 0.307, 13.912], [-8.646, 2.72, 13.932], [-3.837, 2.715, 13.916], [-13.457, 2.704, 13.89], [-9.659, 4.222, 14.322], [-4.838, 4.222, 14.313], [-0.032, 4.217, 14.317], [-7.185, 1.734, 14.039], [-2.374, 1.733, 14.032], [-11.994, 1.732, 14.02], [-6.306, 3.147, 14.626], [-1.504, 3.145, 14.629], [-11.13, 3.15, 14.612], [-5.896, 0.698, 14.668], [-1.093, 0.695, 14.67], [-10.711, 0.703, 14.665], [-9.197, 4.12, 15.969], [-4.334, 4.125, 15.949], [-13.91, 4.117, 15.94], [-7.117, 4.165, 18.94], [-5.671, 6.665, 18.981], [-9.969, 4.175, 18.352], [-8.578, 6.656, 19.155], [-12.884, 4.178, 18.423], [-11.429, 6.683, 18.901], [-15.766, 4.169, 18.859], [-14.298, 6.664, 19.096], [-18.642, 4.17, 18.392], [-17.211, 6.667, 19.06], [-8.542, 5.097, 22.039], [-7.094, 7.605, 21.914], [-11.415, 5.098, 21.946], [-9.984, 7.613, 21.746], [-14.288, 5.093, 22.001], [-12.848, 7.607, 21.743], [-17.178, 5.098, 21.98], [-15.735, 7.604, 21.897], [-5.65, 5.101, 21.969], [-18.62, 7.613, 21.752], [-7.078, 4.273, 24.877], [-5.638, 6.774, 24.877], [-9.959, 4.273, 24.877], [-8.519, 6.774, 24.877], [-12.84, 4.273, 24.877], [-11.4, 6.774, 24.877], [-15.721, 4.273, 24.877], [-14.281, 6.774, 24.877], [-18.602, 4.273, 24.877], [-17.162, 6.774, 24.877], [-8.519, 5.106, 27.662], [-7.078, 7.607, 27.662], [-11.4, 5.106, 27.662], [-9.959, 7.607, 27.662], [-14.281, 5.106, 27.662], [-12.84, 7.607, 27.662], [-17.162, 5.106, 27.662], [-15.721, 7.607, 27.662], [-5.638, 5.106, 27.662], [-18.602, 7.607, 27.662]]}, "structure_relaxed_by_DFT": {"cell_angstrom": [[0.0, 5.002, 0.0], [-14.405, 0.0, 0.0], [0.0, 0.0, 33.163]], "elements": ["F", "F", "F", "F", "F", "F", "F", "F", "F", "Al", "Al", "Al", "Al", "Al", "Al", "F", "F", "F", "F", "F", "F", "F", "F", "F", "F", "F", "F", "F", "F", "F", "F", "F", "F", "Al", "Al", "Al", "Al", "Al", "Al", "F", "F", "F", "F", "F", "F", "F", "F", "F", "F", "F", "F", "F", "F", "F", "F", "F", "F", "Al", "Al", "Al", "Al", "Al", "Al", "F", "F", "F", "F", "F", "F", "F", "F", "F", "Cd", "Cd", "Cd", "Cd", "Cd", "Cd", "Cd", "Cd", "Cd", "Cd", "Cd", "Cd", "Cd", "Cd", "Cd", "Cd", "Cd", "Cd", "Cd", "Cd", "Cd", "Cd", "Cd", "Cd", "Cd", "Cd", "Cd", "Cd", "Cd", "Cd", "Cd", "Cd", "Cd", "Cd", "Cd", "Cd", "Cd", "Cd", "Cd", "Cd"], "positions_angstrom": [[-6.719, 2.199, 5.5], [-1.917, 2.199, 5.5], [-11.52, 2.199, 5.5], [-8.314, 0.629, 6.813], [-3.512, 0.629, 6.813], [-13.115, 0.629, 6.813], [-8.71, 3.173, 6.856], [-3.908, 3.173, 6.856], [-13.511, 3.173, 6.856], [-9.601, 4.584, 7.382], [-4.8, 4.584, 7.382], [-14.403, 4.584, 7.382], [-7.235, 2.1, 7.082], [-2.433, 2.1, 7.082], [-12.036, 2.1, 7.082], [-6.246, 3.596, 7.564], [-1.445, 3.596, 7.564], [-11.048, 3.596, 7.564], [-5.834, 0.99, 7.54], [-1.032, 0.99, 7.54], [-10.636, 0.99, 7.54], [-7.662, 2.004, 8.924], [-2.861, 2.004, 8.924], [-12.464, 2.004, 8.924], [-9.056, 4.514, 9.027], [-4.255, 4.514, 9.027], [-13.858, 4.514, 9.027], [-5.759, 2.928, 10.357], [-0.957, 2.928, 10.357], [-10.56, 2.928, 10.357], [-6.245, 0.427, 10.357], [-1.443, 0.427, 10.357], [-11.046, 0.427, 10.357], [-7.202, 1.911, 10.707], [-2.401, 1.911, 10.707], [-12.004, 1.911, 10.707], [-9.603, 4.412, 10.707], [-4.802, 4.412, 10.707], [0.0, 4.412, 10.707], [-8.159, 3.384, 11.068], [-3.358, 3.384, 11.068], [-12.961, 3.384, 11.068], [-8.638, 0.896, 11.068], [-3.836, 0.896, 11.068], [-13.44, 0.896, 11.067], [-5.261, 4.318, 12.484], [-0.46, 4.319, 12.485], [-10.058, 4.319, 12.486], [-6.658, 1.811, 12.398], [-1.851, 1.812, 12.396], [-11.455, 1.813, 12.395], [-8.216, 0.323, 13.882], [-3.412, 0.323, 13.866], [-13.017, 0.321, 13.862], [-8.635, 2.73, 13.863], [-3.833, 2.727, 13.853], [-13.443, 2.724, 13.849], [-9.626, 4.225, 14.314], [-4.818, 4.225, 14.307], [-0.016, 4.224, 14.309], [-7.187, 1.739, 14.057], [-2.383, 1.738, 14.054], [-11.993, 1.738, 14.051], [-6.287, 3.157, 14.564], [-1.488, 3.157, 14.564], [-11.098, 3.159, 14.557], [-5.883, 0.691, 14.598], [-1.083, 0.691, 14.6], [-10.69, 0.694, 14.596], [-9.117, 4.128, 15.91], [-4.286, 4.128, 15.896], [-13.889, 4.127, 15.899], [-7.101, 4.227, 18.623], [-5.66, 6.728, 18.601], [-9.988, 4.229, 18.514], [-8.546, 6.727, 18.585], [-12.868, 4.23, 18.475], [-11.427, 6.732, 18.514], [-15.747, 4.226, 18.67], [-14.304, 6.725, 18.607], [-18.629, 4.23, 18.506], [-17.182, 6.727, 18.544], [-8.539, 5.08, 21.494], [-7.097, 7.578, 21.488], [-11.414, 5.081, 21.491], [-9.977, 7.582, 21.453], [-14.288, 5.081, 21.512], [-12.851, 7.583, 21.457], [-17.18, 5.082, 21.516], [-15.736, 7.577, 21.481], [-5.652, 5.08, 21.515], [-18.617, 7.581, 21.46], [-7.096, 4.233, 24.348], [-5.655, 6.734, 24.348], [-9.977, 4.233, 24.348], [-8.536, 6.734, 24.348], [-12.858, 4.233, 24.348], [-11.417, 6.734, 24.348], [-15.739, 4.233, 24.348], [-14.298, 6.734, 24.348], [-18.62, 4.233, 24.348], [-17.179, 6.734, 24.348], [-8.536, 5.067, 27.134], [-7.096, 7.568, 27.134], [-11.417, 5.067, 27.134], [-9.977, 7.568, 27.134], [-14.298, 5.067, 27.134], [-12.858, 7.568, 27.134], [-17.179, 5.067, 27.134], [-15.739, 7.568, 27.134], [-5.655, 5.067, 27.134], [-18.62, 7.568, 27.134]]}, "run_times": ["search of a film's placings with PET-MAD (112 atoms): 58 s on 16 vCPUs (Intel Xeon).", "r²SCAN+rVV10 relaxation of a slab, 5 runs (40 to 112 atoms): 47 to 720 s each on 16 vCPUs (AMD EPYC, Intel Xeon).", "r²SCAN+rVV10 levels of a slab (112 atoms): 126 s on 16 vCPUs (Intel Xeon)."]}